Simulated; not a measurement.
{"step": "Ta(CH3)3Cl2* → Ta(CH2)(CH3)2Cl2* + H*", "covered_by": "CH3CH(CH2)CH3*, 5 in the cell, or 3.6 a nm²", "abbreviations": {"CH3CH(CH2)CH3": "isobutyl, C4H9"}, "face": "Al₃Ta(110)", "about": "Part of a network of reactions for the thermal atomic layer deposition of Al3Ta on itself. The slab was cut from the crystal at rev-vdW-DF2's lattice (a = 3.846, c = 8.550 Å), and is 8.1 Å thick, with its lowest 57% of atoms held and Al outermost. In rev-vdW-DF2 it had the lowest surface energy of 23 endings of 9 low-index faces that aren't polar, each in its smallest cell, at chemical potentials midway between those of the film's equilibria with its two neighbouring solids. In rev-vdW-DF2's tests of this slab with Cl, CO and an adatom, a finer k-mesh than the energies' moved an energy of adsorption by up to 0.01 eV (0.7%), a wider cell (where the site was the same) by 0.01 eV (0.6%), and more held layers by 0.04 eV (2.3%), where the percentages are of those energies' mean size.", "method": "Plane-wave PAW DFT in our DFT code. rev-vdW-DF2 made the structures and vibrations, from starts that learned potentials proposed, and r²SCAN+rVV10, optB88-vdW and RPBE are single points on those structures. optB88-vdW is close kin to rev-vdW-DF2, so their agreement shows little. RPBE has no dispersion, so it binds large fragments too weakly, to the slab and to each other. A star marks what is adsorbed. Energies are electronic, with no zero-point energy unless they say so. PET-MAD ran with D3 dispersion. The slab is Al66Ta18, with its lowest 48 atoms held, in a cell of 1.40 nm² by 27.5 Å, with a dipole correction. Its k-mesh is 2×2 shifted for structures and 3×3 for energies, which are extrapolated from a Gaussian smearing of 0.2 eV. Each energy had a search for lower electronic states. rev-vdW-DF2's also tested for a magnet, and the other methods have spin only where it found one. In a bond or a structure the slab's atoms are marked (s) and the layer's (l), and z is from the slab's highest atom under the layer alone. Atoms count as bonded within 1.22 times the sum of their covalent radii plus 0.1 Å, and hollows of different stacking aren't told apart. Wavenumbers are with the slab held still, so by the reduced mass the stretch of a bond to one of its atoms is too low, by up to about half where that atom is much the lighter. The layer is held still too, so the stretch of a heavy atom's bond to one of its light atoms can be several times too low. The layer's copies are spectators, and whatever the equation names is added to them. Every structure has that same count, which stay whole on the slab but are arranged anew, and its energy is taken against the layer alone, as its own search arranged it, which needn't be the lowest way. What is added can squeeze the spectators into the rest of a small cell, which can cost more than on a wide face at this coverage. Only a metal atom that is added, bare or in a complex, may bond to spectators, and not if one of its ligands is their like. Any other bond to one counts as another species, and so as another step. Whether such a layer would form, or last at a process's temperature, isn't tested here. Each reactant and product is at its lowest found, in a cell of its own with the whole layer. But Ta(CH3)3Cl2* was sought by landing the free molecule, so a lower form may lie behind a barrier. A path may pass through such a form, and the values still count from the given one.", "the_layer_alone_in_rev-vdW-DF2": {"copies_by_their_bonds": {"C to 1 Al": 5}}, "search": "The learned potential PET-MAD began 18 scans and 40 guesses with the bonds half made, tried tops in 208 further arrangements of the spectators, and refined the lowest. DFT tried 3 of its lowest paths, and a lower one may exist. Moves between sites, of the spectators too, are taken to be faster than the step.", "known_errors": ["Against 15 barriers of small molecules on Ru, Rh, Ir and NiAl, derived from measurements (three are those of functionals that match molecular beams, one of them RPBE), the mean absolute error was 0.41 eV (46% of the mean size) in rev-vdW-DF2, 0.50 (55%) in r²SCAN+rVV10, 0.35 (39%) in optB88-vdW and 0.16 (18%) in RPBE. On average rev-vdW-DF2 put the 7 from the gas 0.56 eV (77%) too low, the 5 splittings on the surface 0.29 eV (31%) too low and the 3 recombinations 0.28 eV (22%) too high. In rev-vdW-DF2, 29 differences between them of over 0.2 eV (0.87 on average) were 58% off, and 86% had the right sign. So rev-vdW-DF2 missed our pass mark (0.2 eV and 25%, with differences under 50% off and 85% right in sign). RPBE met it. Trends between faces are barely tested. No measured case had a halogen, a precursor or a large ligand, or was on Mo or a silicide.", "In all 26 whole reactions that were checked against tabulated enthalpies (of metal halides, carbonyls and RuO₄), all four methods put the way from the gaseous precursor to the film too far uphill, by a mean 1.6 to 1.9 eV a molecule (47% to 57% of the mean size). Their spread doesn't show this error, and how it's shared among the steps is unknown.", "That check is of clean faces. Among spectators only two values were checked, water's binding among O on Ru and CO's barrier to burning among O on Rh (with 0.44 of a layer, against the measured 0.5), and the mean absolute error was 0.18 eV (20% of the mean size) in rev-vdW-DF2, 0.33 (37%) in r²SCAN+rVV10, 0.18 (21%) in optB88-vdW and 0.27 (30%) in RPBE. These are too few for a pass.", "A lower arrangement may exist. A fragment that is no step's reactant has seldom had such a start.", "It found one for 1 of the 2 that had none.", "In 14 random cases with no spin in the narrower cells, VASP's r²SCAN+rVV10 gave the saddles' heights over their two ends within 0.008 eV of this program's on average (1.0% of their mean size), and 0.04 eV at worst."], "outcome": "The top is a saddle that was converged on DFT's forces, with a negative curvature along its mode. DFT relaxations from its two sides gave the structures before and after it. Those could stop at 0.05 eV/Å, so either may be a shelf and no true minimum.", "top_above_the_reactants_eV": {"covered": {"rev-vdW-DF2": 1.58, "r²SCAN+rVV10": 1.56, "optB88-vdW": 1.65, "RPBE": 3.14, "range": "1.58 eV, 80% of their mean size (0.09 eV without RPBE)"}, "clean": {"r²SCAN+rVV10": 0.67, "optB88-vdW": 0.69, "RPBE": 1.32}}, "top_above_the_free_molecule_eV": {"covered": {"rev-vdW-DF2": 1.13, "r²SCAN+rVV10": 1.05, "optB88-vdW": 0.96, "RPBE": 3.82, "range": "2.86 eV, 164% of their mean size (0.17 eV without RPBE)", "signs": "agree"}, "clean": {"r²SCAN+rVV10": 0.1, "optB88-vdW": 0.03, "RPBE": 1.51}}, "rise_of_the_top_from_the_clean_face_eV": {"r²SCAN+rVV10": 0.94, "optB88-vdW": 0.93, "RPBE": 2.3, "signs": "agree"}, "rates": {"about": "By transition-state theory, at kT/h over the highest in free energy of the top and the two sides, with no tunnelling, diffusion or count of equivalent paths. Where two fragments meet, a constant is per site, and is to be multiplied by both coverages. The adsorbate's atoms vibrate harmonically on a rigid slab, with imaginary modes and those under 50 cm⁻¹ raised to that, which understates the entropy of what is loosely bound. They leave out the layer's own vibrations and the entropy of its arrangements. The products apart have no energy here, so no rise to them is counted.", "°C": [200, 300, 400], "forward": {"rev-vdW-DF2_zero_point_change_to_the_top_eV": -0.17, "rev-vdW-DF2_prefactor_over_the_top_at_300_°C_per_s": "1.1e+11", "log10_rate_constant_per_s": {"rev-vdW-DF2": [-4.0, -1.3, 0.5], "r²SCAN+rVV10": [-3.7, -1.1, 0.7], "optB88-vdW": [-4.8, -2.0, 0.0], "RPBE": [-20.6, -15.1, -11.2], "range": [16.9, 14.0, 11.9], "range_without_RPBE": [1.1, 0.9, 0.7]}}, "from_the_gas": {"about": "Of an ideal gas that is trapped at every collision, and then either leaves or takes this step, on 15 sites a nm². It assumes a free way to where the path begins, which may be a ready hole in the layer, so the real chance may be orders of magnitude lower.", "collisions_per_site_and_s_at_10_Pa": [4700.0, 4300.0, 3900.0], "log10_chance_per_collision_if_the_way_in_is_free": {"rev-vdW-DF2": [-17.4, -15.4, -13.9], "r²SCAN+rVV10": [-16.4, -14.6, -13.2], "optB88-vdW": [-15.5, -13.8, -12.6], "RPBE": [-45.9, -38.9, -34.0], "range": [30.4, 25.1, 21.4], "range_without_RPBE": [1.9, 1.6, 1.3]}}}, "in_rev-vdW-DF2": {"apart": {"Ta(CH3)3Cl2*": "it lies clear of the slab"}, "along_the_path": {"before": {"eV_against_the_top_on_the_structures_mesh": -1.29, "parting_C2–H4_Å": 1.1, "bonded": "no bond to the slab"}, "top": {"eV_against_the_top_on_the_structures_mesh": 0.0, "parting_C2–H4_Å": 1.51, "bonded": "C to 1 Al; H to 1 Al and 1 Ta; Cl to 1 Al"}, "after": {"eV_against_the_top_on_the_structures_mesh": -1.24, "parting_C2–H4_Å": 3.19, "bonded": "C to 1 Al; H to 1 Al and 1 Ta"}}, "at_the_top": {"bonds_to_the_slab_Å": {"C2–Al(s)": [2.46], "H4–Al(s)": [1.86], "H4–Ta(s)": [2.26], "Cl15–Al(s)": [2.43]}, "own_bonds_Å": {"Ta1–C2": 2.06, "Ta1–C6": 2.12, "Ta1–C10": 2.16, "Ta1–Cl14": 2.31, "Ta1–Cl15": 2.47}, "bader_charge_e": -0.92, "bader_charges_e": {"Ta1": 2.16, "C2": -0.8, "C6": -0.46, "C10": -0.44, "Cl14": -0.55, "Cl15": -0.72}, "work_function_eV": {"the_layer_alone": 4.43, "with_it": 4.45}, "wavenumbers_cm-1": "1219i 53 55 65 85 96 113 128 154 162 185 204 229 239 249 265 281 350 389 489 496 546 583 589 612 637 660 724 950 1153 1165 1205 1253 1349 1359 1367 1379 2872 2906 2923 2973 2981 3008 3013 3047", "to_the_nearest_spectators_Å": ["H9–H(l) 1.95", "H3–H(l) 2.02", "Cl15–H(l) 2.57"], "structure_Å": "Ta1 0.00 0.00 3.30; C2 -0.42 1.38 1.83; H3 -1.45 1.69 1.59; H4 0.27 1.64 0.51; H5 0.16 2.28 2.13; C6 -0.57 -1.99 2.83; H7 -0.70 -2.62 3.73; H8 0.13 -2.48 2.14; H9 -1.55 -1.91 2.32; C10 1.28 0.45 4.99; H11 2.36 0.49 4.79; H12 0.98 1.41 5.44; H13 1.09 -0.34 5.73; Cl14 -1.82 0.25 4.70; Cl15 2.12 -0.40 2.12; Al(s) -0.32 0.04 -0.23; Ta(s) 1.04 2.13 -1.55; Al(s) 2.46 -0.06 -0.27; H(l) -2.35 -3.69 2.35; H(l) -2.97 2.36 2.73; H(l) 2.84 -2.87 1.99"}}, "notes": ["Ta(CH3)3Cl2* is bound differently on the clean face (Cl to 1 Al), so the two faces' values are of unlike states.", "The two faces' tops are bound in unlike ways, so their difference includes a change of path.", "In RPBE the reactant lies above the free molecule at this structure, so barriers and rates from that state mean little there."], "run_times": ["a search for a fragment's layers with the learned potential PET-MAD (214 atoms): 9,356 s on 16 vCPUs (AMD EPYC).", "anneals by molecular dynamics, and relaxations with a learned potential, and not DFT (149 atoms): 115 s on one shared H100.", "relaxations with a learned potential, and not DFT (149 atoms): 2 s on one shared H100.", "rev-vdW-DF2 relaxation of a slab in our DFT code, 5 runs (149 atoms): 161 to 993 s each on 16 vCPUs (AMD EPYC, Intel Xeon).", "rev-vdW-DF2 single point on a slab in our DFT code, with a search for lower electronic states, 3 runs (149 to 164 atoms): 72 to 872 s each on 16 vCPUs (AMD EPYC, Intel Xeon).", "a search for a fragment's poses with the learned potential PET-MAD (99 atoms): 643 s on 16 vCPUs (AMD EPYC).", "a search for a step's saddles with the learned potential PET-MAD, 2 runs (99 to 164 atoms): 1,240 to 7,033 s each on 16 vCPUs (AMD EPYC, Intel Xeon).", "a search for a fragment's poses among spectators with the learned potential PET-MAD (164 atoms): 1,244 s on 16 vCPUs (Intel Xeon).", "rev-vdW-DF2 search for a saddle and its ends in our DFT code, with the learned potential PET-MAD choosing the steps (164 atoms): 3,035 s on 16 vCPUs (Intel Xeon).", "r²SCAN+rVV10 single point on a slab in our DFT code, with a search for lower electronic states, 2 runs (149 to 164 atoms): 146 to 186 s each on 16 vCPUs (AMD EPYC).", "optB88-vdW single point on a slab in our DFT code, with a search for lower electronic states, 2 runs (149 to 164 atoms): 74 to 85 s each on 16 vCPUs (AMD EPYC, Intel Xeon).", "RPBE single point on a slab in our DFT code, with a search for lower electronic states, 2 runs (149 to 164 atoms): 44 to 48 s each on 16 vCPUs (AMD EPYC).", "rev-vdW-DF2 force constants of an adsorbate by finite differences in our DFT code, 3 runs (164 atoms): 915 to 1,389 s each on 16 vCPUs (Intel Xeon)."]}